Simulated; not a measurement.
{"formula": "BaLuCo4O7", "space_group": "Pna2_1", "property": "Bader charges", "method": {"name": "r²SCAN+U (U = 2.3 eV on Co), with Bader's analysis of the density", "program": "our DFT code", "known_error": "In our tests on over 100 crystals, our DFT code's and VASP's mean charges of an element differed by 0.01 e in the median, and by about 0.3 e at most, in perchlorates, where our DFT code's match a calculation with all the electrons."}, "notes": ["Sites are numbered by element in the order of the structure's list, and are given only where an element's atoms differ by 0.05 e or more.", "A Bader charge is not an oxidation state: in a salt it's usually smaller, and in an alloy it also counts how the atoms share the space.", "Our own script averages the atoms' charges, and gives any maximum of the density on a bond between two like atoms of a non-metal or metalloid to those atoms.", "The remaining notes are on the crystal's structure and ground state.", "In our tests on oxides, the gap in r²SCAN with a U missed measured ones by 0.5 eV on average, and was about as often too wide as too narrow.", "r²SCAN+U can choose the wrong magnetic order, or give one to a crystal that really has none."], "values": {"mean_charges_e": {"Ba": 1.6, "Lu": 2.22, "Co": 1.36, "O": -1.32}, "charges_of_unlike_sites_e": {"Co1": 1.3, "Co2": 1.55, "Co3": 1.29, "Co4": 1.29, "O1": -1.26, "O2": -1.29, "O3": -1.31, "O4": -1.36, "O5": -1.36, "O6": -1.36, "O7": -1.3}, "mean_basin_volumes_Å3": {"Ba": 24.2, "Lu": 11.8, "Co": 10.5, "O": 13.7}}, "structure": {"cell": {"a": 10.923, "b": 6.227, "c": 10.219}, "sites": [["Ba", "4a", 0.1657, 0.005, 0], ["Lu", "4a", 0.1725, 0.9959, 0.3751], ["Co", "4a", -0.0013, 0.5027, 0.9366], ["Co", "4a", 0.0824, 0.2366, 0.6817], ["Co", "4a", 0.0876, 0.7538, 0.6853], ["Co", "4a", 0.1715, 0.5016, 0.1854], ["O", "4a", 0.0017, 0.4892, 0.7422], ["O", "4a", 0.0092, 0.9934, 0.2393], ["O", "4a", 0.0664, 0.2198, 0.4979], ["O", "4a", 0.1069, 0.7261, 0.4967], ["O", "4a", 0.1648, 0.4572, 0.9976], ["O", "4a", 0.2425, 0.7779, 0.7817], ["O", "4a", 0.2455, 0.2788, 0.7209]], "relaxed_in": "r²SCAN+U (U = 2.3 eV on Co)", "starting_structure": "a calculated one from the Materials Project"}, "ground_state": {"method": "r²SCAN+U", "program": "our DFT code", "energy_above_hull_meV_per_atom": 0, "magnetic_order": "ferrimagnetic"}, "run_times": {"this_property": ["Our DFT code, r²SCAN+U single point with Bader charges (52 atoms, 60 k-points, spin-polarised): 14 min on 16 vCPUs (Intel Xeon)."]}}